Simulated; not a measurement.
{"material": "amorphous SiO₂/largely crystalline HfO₂ with an oxide layer of 75% Nb and 25% La", "family": "dipole layers between amorphous silica and largely crystalline hafnia", "design": {"dopant": "Nb", "codopant": "La", "share": 25}, "added_cations_1e14_per_cm2": {"La": 1.81, "Nb": 5.44}, "method": "Learned potentials made this structure. NEP89 quenched the two films, and PET-MAD relaxed them, and then, with every mass set to 25 u, melted the middle of the stack at 5000 K, held it at 3200 K for 4.5 ps, cooled it to 1400 K in 9 ps and then to 100 K, and relaxed it. r²SCAN at 500 eV (PAW, Γ point, dipole correction) then relaxed it for up to 12 steps, towards 0.12 eV/Å. Atoms tagged 0 stayed where the potentials put them, and those tagged 2 moved as one body. The undoped stacks' and crystalline oxides' values were calculated beforehand in the DFT code, with the same PAW files. A threshold shift is the vacuum step of a blank, which is the same stack with a layer of HfO₂, less this stack's.", "check_against_measurements": "This method missed its check: for six elements, differences between mean shifts were 0.32 V off, where 0.25 was allowed and predicting no change gives 0.44. That supports a large change's direction, and not its size. The other quantities are unchecked. No measured shift was compared for Nb.", "limits": "There is no silicon channel, gate metal or fixed charge, and the layer was put at the interface by hand. The potentials have no explicit long-range electrostatics. PET-MAD's energies favour large dipoles more than r²SCAN's do, so it probably exaggerates differences between layers. The slab's free faces can set its gap. The melt's height is fixed by an assumed volume for each oxide, which the added thickness mostly repeats.", "note": "This is one small glass. Its step scatters from glass to glass by 0.6 to 1.2 V, depending on the layer, so only the mean of many is a prediction. A state's shares are as the DFT code divides it among the atoms, and another division would give other shares.", "zero_of_the_shifts": "The blank only adds HfO₂ to HfO₂, which should shift nothing, yet its vacuum step lies 0.26 ± 0.05 V from that of the stack with no layer, for an unknown cause. So the zero of these shifts is unsure by about that much, and those from the blank were mostly more negative than the measured ones. This layer's mean shift is negative from the blank and positive from the stack with no layer, so the calculation doesn't show which way it moves a threshold.", "threshold_shift_of_all_cells_V": {"mean": -0.256, "standard_error": 0.071, "cells": 127, "mean_from_the_stack_with_no_layer": 0.009}, "r2SCAN": {"vacuum_step_hafnia_less_silica_eV": -1.957, "slab_gap_eV": 3.055, "highest_filled_state_shares": {"Si": 0.03, "O": 0.95, "Hf": 0.0, "Nb": 0.0, "La": 0.01}, "lowest_empty_state_shares": {"Si": 0.01, "O": 0.33, "Hf": 0.01, "Nb": 0.65, "La": 0.0}, "threshold_shift_V": 1.336, "largest_force_left_eV_per_angstrom": 0.111, "dopants": {"La": {"effective_coordination_number": 5.3, "oxygen_bond_angstrom": 2.424, "share_of_its_oxygens_on_Si": 0.33, "share_of_its_oxygens_on_Hf": 0.22}, "Nb": {"effective_coordination_number": 4.54, "oxygen_bond_angstrom": 1.923, "share_of_its_oxygens_on_Si": 0.22, "share_of_its_oxygens_on_Hf": 0.39}}, "Si_O_Si_bridges": 44, "oxygens_on_one_Si": 8, "O_O_bonds": 0}, "structure_from_the_learned_potentials": {"cell_angstrom": [10.5, 10.5, 30.0], "elements": "Si O O Si Si O O O O Si O O O Si O Si O Si O O O O Si O Si Si Si Si O O Si O O O Si Si Si Si O O O O Si O O O Si O O O O O O O O Si O O O O O O O O O Si O Si O Si O Si O O O Hf O O Hf O Hf Hf Hf O O Hf Hf O Hf O O O Hf O Hf O O O O O Hf Hf O O Hf O Hf O O O O O O Hf Hf O O Hf O O O O O Hf O Hf O O O Hf O Hf O O O Hf Hf O O Hf O O O O O Nb O Nb O O O O Nb O O Nb O O O Nb O O O O O Nb La La O O", "tags": "01111010111010101101110001110011001101001000010100111111110111100010000121221121212121122221121111212221221111211112212212112222221221121211212111111111111111111111111111", "positions_angstrom": [[6.169, 8.598, 8.626], [2.211, 7.953, 11.208], [9.638, 3.135, 9.905], [9.984, 10.01, 11.11], [8.004, 6.041, 11.901], [3.147, 6.063, 6.867], [4.137, 6.129, 10.375], [7.966, 6.501, 6.123], [5.451, 8.46, 10.088], [7.592, 10.121, 13.17], [7.18, 3.506, 14.851], [3.481, 0.656, 8.286], [6.628, 5.375, 11.319], [1.668, 5.991, 7.557], [3.776, 9.85, 11.776], [1.436, 3.488, 6.258], [1.988, 9.086, 13.665], [2.273, 9.314, 12.071], [7.749, 8.847, 8.817], [8.902, 2.948, 17.394], [4.936, 1.254, 10.286], [2.059, 5.486, 11.679], [9.06, 3.06, 6.603], [9.16, 4.525, 7.248], [2.323, 1.757, 8.474], [9.601, 3.523, 11.483], [5.053, 5.223, 11.38], [2.568, 6.556, 10.519], [2.502, 4.258, 5.244], [5.231, 5.897, 5.467], [8.819, 7.871, 9.552], [9.33, 5.104, 11.593], [0.892, 1.212, 8.996], [1.892, 6.64, 9.036], [5.221, 9.045, 11.613], [8.195, 2.614, 13.936], [6.396, 6.218, 6.61], [2.793, 5.311, 13.135], [6.425, 4.864, 7.548], [9.197, 1.808, 7.637], [7.813, 6.36, 13.437], [5.918, 7.503, 7.466], [6.14, 3.351, 6.971], [2.119, 2.193, 6.922], [5.834, 2.175, 8.04], [2.906, 2.836, 9.526], [3.899, 4.96, 5.894], [5.199, 7.823, 12.628], [10.445, 3.09, 5.663], [4.702, 3.563, 6.222], [1.708, 1.516, 14.172], [3.016, 2.067, 12.016], [0.467, 2.9, 12.128], [8.375, 2.878, 12.361], [6.431, 10.091, 12.036], [3.926, 2.438, 10.742], [4.856, 3.684, 10.993], [9.268, 0.657, 10.197], [7.493, 2.953, 6.088], [4.42, 5.299, 12.911], [8.167, 7.3, 10.901], [10.07, 8.728, 10.112], [9.411, 8.227, 17.366], [9.209, 6.753, 8.454], [0.376, 6.528, 6.636], [5.028, 0.92, 8.705], [9.037, 9.879, 12.444], [9.854, 1.72, 9.119], [5.696, 10.062, 8.205], [9.309, 6.097, 7.006], [1.32, 4.409, 7.617], [1.814, 2.587, 12.947], [7.302, 10.081, 22.938], [7.325, 6.759, 19.087], [2.049, 2.346, 24.703], [5.553, 3.717, 23.228], [1.771, 7.269, 17.137], [3.697, 9.253, 19.116], [3.804, 6.301, 24.331], [2.019, 9.254, 21.115], [2.052, 3.716, 23.23], [5.627, 8.011, 19.064], [9.052, 8.967, 23.231], [5.509, 9.695, 21.083], [5.555, 5.156, 24.754], [7.432, 0.008, 20.818], [0.279, 5.242, 20.574], [7.301, 7.555, 22.747], [0.304, 6.302, 24.331], [0.3, 7.554, 22.746], [9.052, 7.597, 24.704], [5.566, 6.544, 20.86], [2.172, 7.815, 19.037], [5.554, 10.406, 24.754], [2.231, 2.806, 19.335], [10.241, 0.993, 18.813], [7.132, 9.202, 14.428], [9.119, 9.163, 21.114], [2.049, 7.596, 24.706], [3.98, 0.827, 15.953], [2.052, 8.966, 23.232], [7.304, 6.302, 24.33], [3.797, 7.554, 22.747], [2.557, 6.412, 14.272], [0.302, 1.053, 24.328], [0.302, 10.08, 22.94], [0.293, 10.494, 20.669], [8.998, 3.935, 21.069], [1.885, 1.234, 20.545], [0.14, 7.296, 15.163], [0.298, 2.304, 22.744], [4.086, 1.547, 19.452], [3.962, 8.428, 15.471], [8.909, 2.619, 19.525], [7.253, 5.432, 20.674], [9.052, 10.405, 24.754], [3.796, 2.304, 22.745], [5.536, 2.929, 19.19], [0.304, 4.831, 22.941], [2.053, 10.405, 24.755], [3.935, 6.763, 18.988], [5.55, 2.347, 24.7], [0.316, 3.628, 19.251], [3.839, 5.494, 20.623], [2.055, 5.154, 24.756], [3.803, 1.053, 24.329], [9.05, 2.347, 24.7], [3.803, 4.83, 22.941], [5.55, 7.597, 24.702], [9.053, 3.718, 23.228], [7.019, 1.601, 19.683], [7.303, 1.054, 24.327], [3.802, 10.08, 22.941], [6.025, 2.7, 17.27], [3.781, 4.103, 19.085], [5.552, 8.968, 23.23], [3.632, 10.48, 20.676], [7.298, 2.306, 22.744], [5.568, 3.999, 21.038], [8.999, 7.828, 19.458], [9.054, 5.156, 24.754], [7.323, 4.145, 19.022], [7.303, 4.833, 22.938], [2.1, 4.011, 21.063], [1.57, 9.711, 16.452], [7.081, 4.226, 16.646], [9.079, 6.393, 20.934], [10.009, 10.181, 17.38], [9.636, 3.009, 14.665], [7.664, 1.075, 14.029], [0.008, 6.417, 18.873], [2.266, 3.921, 13.746], [10.412, 3.03, 16.373], [8.588, 5.533, 16.555], [8.318, 0.133, 17.14], [10.252, 6.499, 16.696], [0.018, 1.038, 16.098], [1.976, 6.466, 20.563], [0.669, 4.715, 16.482], [2.205, 0.916, 15.889], [1.846, 2.334, 17.212], [9.139, 1.176, 20.995], [1.029, 10.27, 11.578], [0.372, 9.133, 19.12], [5.796, 5.404, 16.461], [2.259, 8.005, 15.249], [5.986, 7.069, 14.573], [6.173, 10.418, 16.235], [5.903, 8.42, 17.217], [7.393, 9.254, 19.322]]}, "structure_after_r2SCAN": {"cell_angstrom": [10.5, 10.5, 30.0], "elements": "Si O O Si Si O O O O Si O O O Si O Si O Si O O O O Si O Si Si Si Si O O Si O O O Si Si Si Si O O O O Si O O O Si O O O O O O O O Si O O O O O O O O O Si O Si O Si O Si O O O Hf O O Hf O Hf Hf Hf O O Hf Hf O Hf O O O Hf O Hf O O O O O Hf Hf O O Hf O Hf O O O O O O Hf Hf O O Hf O O O O O Hf O Hf O O O Hf O Hf O O O Hf Hf O O Hf O O O O O Nb O Nb O O O O Nb O O Nb O O O Nb O O O O O Nb La La O O", "tags": "01111010111010101101110001110011001101001000010100111111110111100010000121221121212121122221121111212221221111211112212212112222221221121211212111111111111111111111111111", "positions_angstrom": [[6.169, 8.598, 8.626], [2.237, 7.874, 11.324], [9.623, 3.175, 9.788], [10.05, 9.983, 11.064], [8.07, 6.047, 11.833], [3.147, 6.063, 6.867], [4.178, 6.148, 10.3], [7.966, 6.501, 6.123], [5.426, 8.406, 10.054], [7.648, 9.961, 13.062], [7.182, 3.364, 14.568], [3.481, 0.656, 8.286], [6.712, 5.435, 11.167], [1.668, 5.991, 7.557], [3.829, 9.796, 11.801], [1.436, 3.488, 6.258], [2.063, 9.256, 13.756], [2.323, 9.292, 12.097], [7.749, 8.847, 8.817], [8.89, 2.462, 17.028], [4.943, 1.221, 10.288], [2.131, 5.375, 11.546], [9.06, 3.06, 6.603], [9.16, 4.525, 7.248], [2.323, 1.757, 8.474], [9.627, 3.537, 11.36], [5.148, 5.198, 11.207], [2.606, 6.542, 10.487], [2.502, 4.258, 5.244], [5.231, 5.897, 5.467], [8.854, 7.898, 9.524], [9.383, 5.11, 11.53], [0.892, 1.212, 8.996], [1.892, 6.64, 9.036], [5.244, 8.943, 11.588], [8.214, 2.445, 13.715], [6.396, 6.218, 6.61], [2.905, 5.197, 12.967], [6.425, 4.864, 7.548], [9.197, 1.808, 7.637], [7.857, 6.269, 13.383], [5.918, 7.503, 7.466], [6.14, 3.351, 6.971], [2.119, 2.193, 6.922], [5.834, 2.175, 8.04], [2.919, 2.85, 9.496], [3.899, 4.96, 5.894], [5.21, 7.707, 12.585], [10.445, 3.09, 5.663], [4.702, 3.563, 6.222], [1.55, 1.504, 13.921], [3.137, 2.189, 11.983], [0.531, 2.946, 11.922], [8.403, 2.808, 12.164], [6.497, 9.946, 11.928], [4.002, 2.483, 10.66], [5.016, 3.693, 10.688], [9.309, 0.681, 10.243], [7.493, 2.953, 6.088], [4.521, 5.082, 12.737], [8.278, 7.364, 10.924], [10.136, 8.766, 9.992], [9.407, 7.738, 16.992], [9.209, 6.753, 8.454], [0.376, 6.528, 6.636], [5.028, 0.92, 8.705], [9.121, 9.742, 12.393], [9.854, 1.72, 9.119], [5.696, 10.062, 8.205], [9.309, 6.097, 7.006], [1.32, 4.409, 7.617], [1.825, 2.633, 12.804], [7.267, 9.408, 22.522], [7.273, 6.198, 18.74], [2.013, 1.673, 24.288], [5.517, 3.044, 22.812], [1.825, 6.806, 16.854], [3.649, 8.686, 18.717], [3.769, 5.628, 23.915], [1.994, 8.607, 20.695], [2.017, 3.043, 22.815], [5.589, 7.453, 18.697], [9.016, 8.294, 22.815], [5.472, 9.045, 20.67], [5.52, 4.482, 24.339], [7.386, -0.572, 20.432], [0.258, 4.638, 20.18], [7.265, 6.882, 22.331], [0.269, 5.629, 23.915], [0.264, 6.881, 22.331], [9.017, 6.924, 24.288], [5.523, 5.91, 20.511], [2.102, 7.249, 18.833], [5.518, 9.733, 24.338], [2.182, 2.173, 18.906], [10.33, 0.537, 18.451], [7.178, 9.03, 14.305], [9.089, 8.56, 20.733], [2.014, 6.923, 24.29], [3.878, 0.547, 15.456], [2.016, 8.293, 22.816], [7.268, 5.629, 23.914], [3.762, 6.881, 22.332], [2.798, 6.405, 13.997], [0.267, 0.38, 23.913], [0.267, 9.407, 22.525], [0.258, 9.942, 20.302], [8.975, 3.309, 20.667], [1.893, 0.612, 20.166], [0.282, 6.864, 14.825], [0.263, 1.631, 22.329], [4.084, 0.935, 19.025], [3.994, 8.306, 15.41], [8.858, 2.03, 19.102], [7.222, 4.855, 20.312], [9.017, 9.732, 24.338], [3.76, 1.631, 22.329], [5.486, 2.362, 18.774], [0.268, 4.158, 22.525], [2.018, 9.732, 24.339], [3.866, 6.205, 18.693], [5.514, 1.674, 24.284], [0.297, 3.101, 18.815], [3.803, 4.86, 20.249], [2.02, 4.481, 24.34], [3.767, 0.38, 23.913], [9.014, 1.674, 24.284], [3.767, 4.157, 22.525], [5.514, 6.924, 24.286], [9.017, 3.045, 22.813], [6.953, 1.03, 19.301], [7.268, 0.38, 23.911], [3.766, 9.407, 22.525], [6.038, 2.201, 16.871], [3.721, 3.499, 18.683], [5.516, 8.295, 22.814], [3.609, 9.883, 20.262], [7.262, 1.633, 22.328], [5.531, 3.368, 20.644], [8.963, 7.268, 19.062], [9.018, 4.483, 24.338], [7.287, 3.594, 18.653], [7.268, 4.16, 22.523], [2.057, 3.352, 20.665], [1.528, 9.303, 16.311], [7.105, 3.861, 16.419], [9.058, 5.785, 20.51], [9.973, 9.716, 17.03], [9.663, 2.717, 14.432], [7.653, 0.93, 13.845], [0.095, 5.945, 18.534], [2.255, 3.921, 13.682], [10.49, 2.545, 16.111], [8.622, 5.128, 16.315], [8.267, -0.307, 16.96], [10.317, 6.042, 16.331], [-0.079, 0.513, 15.679], [1.951, 5.828, 20.293], [0.683, 4.265, 16.192], [2.127, 0.376, 15.319], [1.794, 1.77, 16.826], [9.085, 0.574, 20.562], [1.096, 10.229, 11.554], [0.305, 8.625, 18.766], [5.798, 5.028, 16.352], [2.33, 7.75, 15.203], [6.003, 6.833, 14.513], [6.067, 10.163, 16.02], [5.935, 7.979, 16.906], [7.376, 8.677, 18.967]]}, "run_times": ["melt and quench of 2 cells with the learned potential PET-MAD, 64 runs (170 atoms): 2,543 to 5,488 s each on 4 vCPUs (AMD EPYC, Intel Xeon).", "r²SCAN relaxation, 128 runs (170 atoms): 110 to 845 s each on 16 vCPUs (AMD EPYC, Intel Xeon).", "HSE06 single point, 4 runs (170 atoms): 463 to 545 s each on 16 vCPUs (AMD EPYC)."]}